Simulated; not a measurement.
{"formula": "DyCuSi", "space_group": "P6_3/mmc", "property": "surface energy and work function", "of": {"face": "(1 0 -1 2)", "termination": "CuSi, with 2 Dy at 0.43 Å beneath it as cut"}, "method": {"name": "r²SCAN on a slab", "program": "our DFT code", "known_error": "In our r²SCAN tests, work functions were 0.2 eV too low on average and up to 0.7 (37 faces of 16 crystals), and five elements' mean surface energies within 21% of measurement; compounds' are untested."}, "notes": ["The surface stress is rough: in our test on one face of a metal, it went from 0.8 to 1.9 N/m with the mesh and the thickness.", "The cut breaks 14.1 Dy–Cu (3.03 Å), 14.1 Dy–Si (3.03 Å) and 4.7 Cu–Si (2.37 Å) bonds per nm², for the two new faces together.", "The slab is bare and stoichiometric. A learned potential (PET-OMat) chose its cut and starting positions, from which r²SCAN relaxed it. A reconstruction may have been missed, and no other thickness was tried.", "The remaining notes are on the crystal's structure and ground state.", "Dy is calculated as trivalent, with its 4f electrons held in the core, so their moment and levels are left out. Its PAW file is pslibrary's, regenerated with an added f projector that was set by agreement with VASP."], "caution": "Some of these results are doubtful; see the notes after them.", "structure": {"cell": {"a": 4.105, "c": 7.566}, "sites": [["Dy", "2a", 0, 0, 0], ["Cu", "2c", "1/3", "2/3", 0.25], ["Si", "2d", "1/3", "2/3", 0.75]], "relaxed_in": "r²SCAN", "starting_structure": "a measured one from the Crystallography Open Database", "slab": {"atoms": 30, "thickness_A": 13.0, "surface_cell": {"a": 4.1, "b": 10.38, "gamma": 90.0}}}, "values": {"surface_energy_J_per_m2": 1.4, "work_function_eV": 3.22, "tensile_surface_stress_averaged_over_directions_N_per_m": 1.6, "outer_atoms_move_out_from_slab_middle_A": {"Cu": -0.8, "Si": -0.34}}, "ground_state": {"method": "r²SCAN", "program": "our DFT code", "energy_above_hull_meV_per_atom": 0, "magnetic_order_without_4f_moments": "none"}, "notes_on_the_results": {"notes": ["Relaxing forms new Cu–Si bonds of 2.53 Å in place of severed ones.", "It moves Cu atoms by up to 1.0 Å, so the values are of a face that has rearranged, and may no longer end as it was cut.", "The remaining notes are on the crystal's structure and ground state.", "Learned potentials relaxed some other structures of this formula and put them higher, and DFT didn't calculate them, so one may still be lower."]}, "run_times": {"this_property": ["The learned potential PET-OMat, first guess at the structure, which DFT may not use (6 atoms): 16 s on 4 vCPUs (AMD EPYC).", "The learned potential PET-OMat, screening and relaxations of candidate slabs, 3 runs (at most 112 atoms): from 26 s (1 face) to 3.2 min (13 faces) on 16 vCPUs (Intel Xeon), summing to 4.7 min.", "Our DFT code, r²SCAN relaxation in a fixed cell, 5 runs (cell with vacuum): from 14 s (12 atoms, 81 k-points, 6 steps) to 51 s (24 atoms, 45 k-points, 7 steps) on 16 vCPUs, summing to 2.8 min.", "Our DFT code, r²SCAN single point, 5 runs: from 18 s (12 atoms, 1,008 k-points) to 70 s (24 atoms, 112 k-points, cell with vacuum) on 16 vCPUs, summing to 4.3 min.", "Our DFT code, r²SCAN single point, 4 runs: from 16 s (6 atoms, 1,764 k-points) to 90 s (6 atoms, 2,184 k-points) on 4 vCPUs (Intel Xeon), summing to 3.7 min.", "Together these used 3.4 vCPU-hours.", "These runs were for 5 cuts of its faces together."]}}